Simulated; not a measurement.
{"material": "amorphous C₄₆Si₂₂H₁₈N₁₄ at 2.382 g/cm³", "nominal_atomic_percent": {"C": 46.0, "H": 18.0, "N": 14.0, "Si": 22.0}, "how_its_cells_were_made": "Learned potentials (NEPs) cooled 6 melts of about 113 atoms (starting temperature 3900 to 4000 K) at 8.8 to 35 K/ps, at the stated density. Of several coolings of each, the amorphous one of lowest energy was annealed by the learned potential PET-MAD. The amorphous ones were 6 from NEP89. VASP, in r²SCAN+rVV10 without spin, then relaxed each glass's atoms at 0 K. Springs hindered gas molecules from forming while it was hot. The density is an input. So fast a quench leaves far more dangling bonds than a real film has, and the composition may really crystallise or unmix.", "cell": "Number 2 of 6. One cell's values scatter about the glass's.", "atoms_in_the_cell": {"C": 52, "H": 20, "N": 16, "Si": 25}, "structure": {"method": "A learned potential's quench, last relaxed in r²SCAN+rVV10 by our DFT code.", "cubic_cell_side_angstrom": 10.308, "positions_angstrom": {"C": [[2.93, 6.63, 5.93], [1.65, 8.83, 2.35], [9.82, 3.17, 0.83], [10.12, 6.68, 0.82], [3.13, 5.87, 3.25], [6.82, 9.52, 1.3], [5.57, 3.49, 5.98], [8.97, 8.51, 8.01], [8.94, 0.56, 4.18], [9.55, 6.15, 5.46], [8.72, 3.47, 10.29], [8.4, 5.98, 4.5], [1.55, 2.12, 2.59], [7.73, 2.03, 8.6], [7.28, 6.87, 2.48], [8.35, 6.85, 3.4], [9.98, 7.7, 5.44], [6.13, 6.08, 2.66], [7.89, 2.31, 10.0], [9.73, 7.99, 1.68], [0.51, 9.82, 0.31], [2.81, 5.29, 5.67], [5.69, 4.93, 8.84], [0.17, 7.91, 4.05], [2.29, 1.49, 3.6], [0.9, 3.58, 0.75], [7.39, 5.02, 4.51], [6.64, 4.73, 9.78], [7.04, 9.87, 2.74], [8.27, 4.39, 7.93], [0.19, 1.76, 2.7], [7.02, 0.89, 8.24], [6.91, 0.2, 0.32], [1.32, 0.89, 4.59], [6.32, 0.09, 9.29], [8.19, 1.6, 1.98], [8.27, 2.96, 7.61], [4.71, 2.36, 6.68], [9.55, 2.15, 1.8], [0.56, 8.94, 1.49], [3.15, 4.74, 4.33], [7.05, 0.33, 6.84], [10.24, 1.01, 3.89], [6.23, 5.15, 3.71], [1.47, 8.22, 3.63], [1.91, 3.0, 1.51], [7.57, 1.4, 0.65], [9.53, 7.63, 3.08], [8.03, 0.49, 3.01], [8.13, 4.63, 9.49], [8.73, 7.05, 8.25], [8.53, 2.6, 6.29]], "H": [[6.31, 6.21, 6.52], [2.46, 3.94, 4.06], [8.95, 8.15, 5.41], [7.62, 2.43, 2.44], [0.75, 6.84, 0.27], [0.1, 5.59, 5.05], [9.84, 0.01, 0.27], [10.3, 5.85, 1.51], [1.17, 4.29, 10.28], [1.55, 10.12, 4.72], [1.29, 0.27, 0.31], [7.16, 2.44, 4.03], [3.76, 2.37, 6.09], [6.31, 8.61, 5.15], [8.91, 9.15, 8.9], [0.59, 9.25, 9.68], [2.19, 5.78, 2.7], [6.39, 4.68, 0.54], [7.65, 6.81, 8.09], [0.05, 3.34, 6.08]], "N": [[4.07, 7.65, 1.07], [3.23, 6.72, 8.91], [3.98, 4.88, 0.67], [10.16, 0.31, 6.74], [3.39, 9.63, 9.66], [2.42, 1.19, 7.7], [2.96, 4.0, 8.37], [5.06, 0.57, 4.51], [4.09, 2.16, 10.0], [0.94, 3.11, 6.55], [4.6, 2.86, 2.7], [0.93, 5.76, 7.67], [4.49, 9.68, 7.21], [4.19, 0.26, 1.76], [4.23, 8.52, 3.57], [1.72, 8.7, 7.58]], "Si": [[3.74, 3.25, 1.16], [7.32, 3.3, 5.2], [4.06, 7.99, 9.72], [7.42, 8.73, 6.92], [5.71, 9.33, 3.97], [5.27, 0.63, 6.24], [3.91, 5.15, 9.26], [8.64, 0.81, 6.0], [6.33, 4.85, 7.12], [4.11, 1.28, 3.23], [5.67, 8.86, 8.35], [2.16, 7.03, 7.56], [4.38, 6.13, 1.86], [3.51, 8.98, 2.06], [3.63, 2.42, 8.28], [8.67, 6.42, 9.96], [4.46, 0.53, 0.07], [4.86, 3.97, 4.18], [0.1, 8.91, 6.95], [3.06, 7.46, 4.28], [1.18, 1.42, 6.48], [2.94, 9.88, 7.98], [1.88, 4.42, 7.08], [7.73, 7.98, 1.08], [9.52, 5.72, 7.28]]}}, "density": {"method": "It's an input.", "g_per_cm3": 2.38}, "pressure": {"method": "The static pressure at that density, in r²SCAN+rVV10 by our DFT code.", "known_error": "It was within 1.5 GPa of VASP's in 19 films. It depends on the quench, and isn't a prediction of a deposited film's stress.", "gpa": -0.1}, "thermal_conductivity": {"method": "Calculated by the harmonic theory of Allen and Feldman, in r²SCAN+rVV10 without spin, by our plane-wave PAW DFT code. That relaxed the cell's atoms again at its volume, to 0.003 eV/Å, and found its force constants by perturbation theory, at 500 eV and the k-point (¼, ¼, ¼). They were interpolated to 4×4×4 wavevectors. The long-ranged forces of the Born charges are left out in this cell, where the filled and empty levels at that k-point, which may be a defect's, lie within 0.5 eV, and the levels there are smeared by 0.05 eV. A mode's diffusivity sums its couplings to the others by the heat flux, and we gave that sum's delta function a Gaussian's standard deviation of 2.1 meV, which is four spacings of the lower half of the modes. The modes have Bose–Einstein statistics, and the structure is frozen at every temperature. Anharmonicity, the long free paths of sound waves, any electrons' heat and a film's interfaces are left out.", "known_error": "It failed its check, and can read far too low. For 17 films of silicon nitride, silicon and carbon at room temperature, it gave a median 0.7 of the measured value, and 0.4 to 1.0 for eight in ten. It told them apart no better than one constant does. Hydrogenated silicon came out at a third of the measured value, and a bulk diamond-like carbon at under a tenth. Three carbon films read 0.8 to 1.5 at room temperature, and 0.4 to 0.9 at 100 K.", "cautions": ["Some of these results are doubtful; see the notes after them."], "at_300_k_w_per_m_k": 1.1, "along_x_y_and_z_at_300_k_w_per_m_k": [1.09, 1.08, 1.15], "by_temperature_w_per_m_k": {"100 K": 0.43, "150 K": 0.682, "200 K": 0.87, "250 K": 1.01, "300 K": 1.1, "400 K": 1.23, "500 K": 1.3, "600 K": 1.35}, "notes_on_the_results": {"cautions": ["In this cell, halving or doubling the Gaussian changes the value at 100 K by 15%."]}}, "run_times": ["r²SCAN+rVV10 relaxation, perturbation theory and Allen–Feldman sums in our DFT code (113 atoms): 492 s on 16 vCPUs (AMD EPYC)."]}